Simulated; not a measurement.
{"step": "Mo(NH2)(PF3)5* → Mo(NH2)(PF3)4* + PF3*", "face": "β-Mo₂N(001)", "about": "Part of a network of reactions for the thermal atomic layer deposition of Mo2N on itself. The slab was cut from the crystal at rev-vdW-DF2's lattice (a = 4.244, c = 7.987 Å), and is 10.3 Å thick, with its lowest 67% of atoms held and Mo and N outermost. In rev-vdW-DF2 it had the lowest surface energy of 12 endings with the film's own formula, of 8 low-index faces that aren't polar, each in its smallest cell. In rev-vdW-DF2's tests of this slab with Cl, CO and an adatom, a finer k-mesh than the energies' moved an energy of adsorption by up to 0.03 eV (1.3%), a wider cell (where the site was the same) by 0.01 eV (0.4%), and more held layers by 0.01 eV (0.6%), where the percentages are of those energies' mean size. In rev-vdW-DF2 3.5% of the bulk crystal's phonon modes are imaginary, down to 125i cm⁻¹, so it may distort, though this slab didn't. By that functional's static energies this ending would take up more N wherever the film is stable, so a lone fragment here binds to a face that would probably be partly covered. Vibrations are taken on a rigid slab, so by the reduced mass the stretch of a bond to one of its N, other than H's, can be a quarter or more too low. The film is taken to be this form of the crystal, though it may grow in another, or be amorphous.", "method": "Plane-wave PAW DFT in our DFT code. rev-vdW-DF2 made the structures and vibrations, from starts that learned potentials proposed, and r²SCAN+rVV10, optB88-vdW and RPBE are single points on those structures. optB88-vdW is close kin to rev-vdW-DF2, so their agreement shows little, and RPBE has no dispersion, so it binds large fragments too weakly. A star marks what is adsorbed. Each fragment is alone in its cell on a clean face, where a film that grows is crowded and rough. Energies are electronic, with no zero-point energy unless they say so. The slab is Mo108N54, with its lowest 108 atoms held, in a cell of 1.62 nm² by 30 Å, with a dipole correction. Its k-mesh is 2×2 shifted for structures and 2×2 shifted for energies, which are extrapolated from a Gaussian smearing of 0.2 eV. Each energy had a search for lower electronic states. rev-vdW-DF2's also tested for a magnet, and the other methods have spin only where it found one. Wavenumbers are with the slab held still, so by the reduced mass the stretch of a bond to one of its atoms is too low, by up to about half where that atom is much the lighter. Reactants and products are each at their lowest found, and apart, from runs that aren't among those timed here. Atoms count as bonded within 1.22 times the sum of their covalent radii plus 0.1 Å, and hollows of different stacking aren't told apart.", "search": "The learned potential PET-MAD began 18 scans and 40 guesses with the bonds half made, and refined the lowest, which it also tried at 24 other places. Another learned potential climbed from 32 copies of the lowest tops. DFT tried 4 of the lowest paths, and a lower one may exist. Moves between sites and conformers are taken to be faster than the step. One calculator jumped between all these structures, which is the likely cause of any warning on its trajectory's energy.", "known_errors": ["Against 15 barriers of small molecules on Ru, Rh, Ir and NiAl, derived from measurements (three are those of functionals that match molecular beams, one of them RPBE), the mean absolute error was 0.41 eV (46% of the mean size) in rev-vdW-DF2, 0.50 (55%) in r²SCAN+rVV10, 0.35 (39%) in optB88-vdW and 0.16 (18%) in RPBE. On average rev-vdW-DF2 put the 7 from the gas 0.56 eV (77%) too low, the 5 splittings on the surface 0.29 eV (31%) too low and the 3 recombinations 0.28 eV (22%) too high. In rev-vdW-DF2, 29 differences between them of over 0.2 eV (0.87 on average) were 58% off, and 86% had the right sign. So rev-vdW-DF2 missed our pass mark (0.2 eV and 25%, with differences under 50% off and 85% right in sign). RPBE met it. Trends between faces are barely tested. No measured case had a halogen, a precursor or a large ligand, or was on Mo or a silicide.", "In all 26 whole reactions that were checked against tabulated enthalpies (of metal halides, carbonyls and RuO₄), all four methods put the way from the gaseous precursor to the film too far uphill, by a mean 1.6 to 1.9 eV a molecule (47% to 57% of the mean size). Their spread doesn't show this error, and how it's shared among the steps is unknown.", "A random 162 steps were searched again on PET-MAD alone, about three times as hard and from another seed. In rev-vdW-DF2 its top was over 0.1 eV lower (about 14% of a typical barrier) in 24, and that much higher in 11. Only 10 of the lower ones were converged saddles that lead to the products, and those were at most 0.5 eV lower.", "As a test of the program alone, VASP made r²SCAN+rVV10 single points on the same structures for 1099 steps of smaller fragments without spin. Its barriers differed from our DFT code's by a mean 0.004 eV (0.6% of their mean size), and by at most 0.03."], "outcome": "The top is a saddle that was converged on DFT's forces, with a negative curvature along its mode. DFT relaxations from its two sides gave the structures before and after it. Those could stop at 0.05 eV/Å, so either may be a shelf and no true minimum.", "top_above_the_reactants_eV": {"rev-vdW-DF2": 0.74, "r²SCAN+rVV10": 0.72, "optB88-vdW": 0.7, "RPBE": 1.21, "range": "0.51 eV, 61% of their mean size (0.04 eV without RPBE)"}, "reaction_energy_eV": {"rev-vdW-DF2": -2.59, "r²SCAN+rVV10": -2.94, "optB88-vdW": -2.42, "RPBE": -1.18, "range": "1.76 eV, 77% of their mean size (0.52 eV without RPBE)", "signs": "agree"}, "rates": {"about": "By transition-state theory, at kT/h over the highest in free energy of the top and the two sides, with no tunnelling, diffusion or count of equivalent paths. Where two fragments meet, a constant is per site, and is to be multiplied by both coverages. The adsorbate's atoms vibrate harmonically on a rigid slab, with imaginary modes and those under 50 cm⁻¹ raised to that, which understates the entropy of what is loosely bound.", "°C": [200, 300, 400], "forward": {"rev-vdW-DF2_zero_point_change_to_the_top_eV": -0.04, "rev-vdW-DF2_prefactor_over_the_top_at_300_°C_per_s": "2.9e+12", "log10_rate_constant_per_s": {"rev-vdW-DF2": [4.9, 6.3, 7.2], "r²SCAN+rVV10": [5.1, 6.4, 7.4], "optB88-vdW": [5.4, 6.7, 7.6], "RPBE": [0.0, 2.2, 3.7], "range": [5.4, 4.5, 3.9], "range_without_RPBE": [0.5, 0.4, 0.4]}}, "backward": {"rev-vdW-DF2_zero_point_change_to_the_top_eV": 0.0, "rev-vdW-DF2_prefactor_over_the_top_at_300_°C_per_s": "9.5e+13", "log10_rate_constant_per_s": {"rev-vdW-DF2": [-21.6, -15.4, -11.0], "r²SCAN+rVV10": [-25.1, -18.3, -13.5], "optB88-vdW": [-19.2, -13.4, -9.3], "RPBE": [-11.4, -7.0, -3.8], "range": [13.7, 11.3, 9.7], "range_without_RPBE": [5.9, 4.9, 4.2]}}}, "in_rev-vdW-DF2": {"apart": {"Mo(NH2)(PF3)5*": "F to 1 Mo (×3); N to 1 Mo", "Mo(NH2)(PF3)4*": "Mo to 4 Mo and 1 N; P to 1 Mo (×2); F to 1 Mo (×3); P to 2 Mo; N to 1 Mo", "PF3*": "F to 1 Mo; P to 2 Mo"}, "along_the_path": {"before": {"eV_against_the_top_on_the_structures_mesh": -0.41, "parting_Mo1–P19_Å": 2.38, "bonded": "F to 1 Mo (×2); N to 1 Mo"}, "top": {"eV_against_the_top_on_the_structures_mesh": 0.0, "parting_Mo1–P19_Å": 2.96, "bonded": "F to 1 Mo (×3); N to 1 Mo"}, "after": {"eV_against_the_top_on_the_structures_mesh": -2.42, "parting_Mo1–P19_Å": 5.81, "bonded": "Mo to 2 Mo; F to 1 Mo (×5); P to 2 Mo; N to 1 Mo"}}, "at_the_top": {"bonds_to_the_slab_Å": {"F9–Mo(s)": [2.33], "F12–Mo(s)": [2.43], "F17–Mo(s)": [2.42], "N22–Mo(s)": [2.16]}, "own_bonds_Å": {"Mo1–P3": 2.29, "F2–P3": 1.58, "P3–F4": 1.6, "P3–F5": 1.58, "Mo1–P7": 2.28, "F6–P7": 1.59, "P7–F8": 1.6, "P7–F9": 1.68, "Mo1–P11": 2.32, "F10–P11": 1.62, "P11–F12": 1.63, "P11–F13": 1.58, "Mo1–P15": 2.33, "F14–P15": 1.57, "P15–F16": 1.6, "P15–F17": 1.65, "Mo1–P19": 2.96, "F18–P19": 1.6, "P19–F20": 1.58, "P19–F21": 1.59, "Mo1–N22": 2.32}, "bader_charge_e": -0.99, "bader_charges_e": {"Mo1": 0.76, "F2": -0.79, "P3": 2.19, "F4": -0.79, "F5": -0.79, "F6": -0.8, "P7": 1.96, "F8": -0.79, "F9": -0.82, "F10": -0.82, "P11": 2.09, "F12": -0.81, "F13": -0.78, "F14": -0.78, "P15": 2.12, "F16": -0.81, "F17": -0.82, "F18": -0.79, "P19": 2.34, "F20": -0.79, "F21": -0.78, "N22": -1.18}, "work_function_eV": {"clean": 4.16, "with_it": 4.54}, "d_band_centre_of_the_bonded_atoms_when_clean_eV": -0.36, "largest_move_of_a_slab_atom_Å": 0.08, "wavenumbers_cm-1": "122i 23 24 29 37 39 45 49 61 65 68 76 77 83 91 96 101 107 131 135 148 173 180 183 205 209 210 216 222 225 230 275 292 307 310 319 323 333 338 351 357 363 375 390 398 443 464 477 479 495 505 530 539 619 656 689 749 754 765 777 793 795 805 813 817 837 867 876 887 1505 3312 3390", "structure_Å": "Mo1 0.00 0.00 3.26; F2 -0.18 -2.25 5.79; P3 -0.21 -0.71 5.42; F4 0.94 -0.29 6.46; F5 -1.44 -0.30 6.33; F6 -1.05 -3.21 3.00; P7 -1.52 -1.69 3.05; F8 -2.61 -1.87 4.20; F9 -2.76 -1.93 1.93; F10 3.17 -0.94 2.30; P11 1.80 -1.45 3.00; F12 1.66 -2.85 2.17; F13 2.52 -2.15 4.23; F14 -2.73 1.72 4.49; P15 -1.76 1.52 3.27; F16 -1.48 3.07 2.98; F17 -2.99 1.40 2.18; F18 1.46 3.50 4.22; P19 1.33 2.07 4.91; F20 0.33 2.48 6.06; F21 2.68 2.10 5.75; N22 1.23 1.48 1.97; H23 2.21 1.44 2.28; H24 0.93 2.44 2.18; Mo(s) -2.90 -2.73 -0.25; Mo(s) 1.39 -2.78 -0.25; Mo(s) -2.94 1.50 -0.24; Mo(s) 1.34 1.47 -0.19"}}, "notes": ["Whatever has over nine atoms other than H is in a wider cell than the rest. Each energy is taken against its own cell's clean slab."], "run_times": ["a search for a fragment's poses with the learned potential PET-MAD (186 atoms): 2,679 s on 16 vCPUs (AMD EPYC).", "a search for a step's saddles with the learned potential PET-MAD (186 atoms): 5,926 s on 16 vCPUs (Intel Xeon).", "rev-vdW-DF2 search for a saddle and its ends in our DFT code, with the learned potential PET-MAD choosing the steps, 2 runs (186 atoms): 3,619 to 39,811 s each on 16 vCPUs (AMD EPYC, Intel Xeon).", "rev-vdW-DF2 relaxation of a slab in our DFT code (162 atoms): 446 s on 16 vCPUs (Intel Xeon).", "rev-vdW-DF2 single point on a slab in our DFT code, with a search for lower electronic states, 3 runs (162 to 186 atoms): 199 to 2,931 s each on 16 vCPUs (AMD EPYC, Intel Xeon).", "r²SCAN+rVV10 single point on a slab in our DFT code, with a search for lower electronic states, 2 runs (162 to 186 atoms): 519 to 1,041 s each on 16 vCPUs (Intel Xeon).", "optB88-vdW single point on a slab in our DFT code, with a search for lower electronic states, 2 runs (162 to 186 atoms): 121 to 209 s each on 16 vCPUs (AMD EPYC).", "RPBE single point on a slab in our DFT code, with a search for lower electronic states, 2 runs (162 to 186 atoms): 101 to 179 s each on 16 vCPUs (Intel Xeon).", "searches for saddles and their ends with a learned potential, and not DFT (186 atoms): 70 s on one shared H100.", "rev-vdW-DF2 force constants of an adsorbate by finite differences in our DFT code, 4 runs (186 atoms): 1,925 to 6,344 s each on 16 vCPUs (AMD EPYC, Intel Xeon)."]}